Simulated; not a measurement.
{"defect": "one of the stack's own Sn–Al bonds", "passivant": "2 H", "place": "0.7 Å into the SnO from interface 1, SnO(001) under amorphous Al₂O₃", "stack": "amorphous Al₂O₃ on SnO(001)", "series": ["the passivants of one bond (at Sn42–Al124, one of the stack's own Sn–Al bonds) in a stack of amorphous Al₂O₃ on SnO(001), by the passivant"], "model": "The clean cell has 221 atoms and is 10.7 × 10.7 Å in the plane. It repeats 15 Å of SnO and 13 Å of amorphous Al₂O₃, with no vacuum. The periodic stack has 15 Å of SnO(001), at its own lattice, and 13 Å of amorphous Al₂O₃, with two abrupt interfaces and no hydrogen. The glass was melted and quenched between the crystal's faces, with springs to keep the crystal whole, on the learned potential NEP89, and then annealed on the learned potential PET-MAD, while a restraint kept the layers from polarising along the normal. This one was chosen from 8 that r²SCAN+rVV10 relaxed, by their energies, gaps, built-in fields and odd coordinations. r²SCAN+rVV10 aged it by keeping whichever of 350 local disturbances lowered it, and relaxed its atoms and its period. Every Sn keeps its four O neighbours, and the outer ones' lone pairs face the glass. Three of those bond to Al, at 2.65 to 2.96 Å, and no other bond crosses. The disorder of so small a cell leaves a built-in field of about 0.2 V/nm in the SnO, in r²SCAN+rVV10. It is one model of many possible local structures.", "method": "Plane-wave PAW DFT in our DFT code, with waves that fade out about a cutoff of 510 eV and end at 561, the one k-point (¼, ¼, ¼) and 0.01 eV of Gaussian smearing. The meta-GGA r²SCAN and the screened hybrid HSE06 each relaxed all the atoms, at a fixed lattice. In this stack r²SCAN has rVV10 and HSE06 has D3(BJ), and the others have no dispersion. The learned potential PET-MAD, which knows no charge, relaxed 36 starts of the bare defect and 54 with the passivant, and proposed their forms. Rough neutral single points, and then the relaxed states' orbitals, suggested which charges could be stable with the Fermi level between about -1.6 and 2.4 eV on HSE06's scale below. No charge past ±4 was tried, nor past ±2 in a cell that differs from the clean one only by an O atom or an added H. r²SCAN relaxed the likeliest forms, and any that were built by rule, with the charge 0 when bare and +2, +1, 0 or −1 with the passivant. In each charge that the bare defect or the passivated one held, it also relaxed any new form among the lowest two that another learned potential found from those forms and 32 or more distortions. For the bare and the passivated defect that search had two rounds, whose starts and forms are counted together, repeats included. The second had more and other distortions, and handed up to twice as many forms to r²SCAN. In the end each charge's Gaussian was moved across the layers from the defect's centre, by its fitted dipole over that charge and by 4 Å at most. The dipole was fitted again there, and that correction is the one used unless it gave a lower energy. The forms were then ranked again. HSE06 relaxed the lowest of them, and further starts. Each charge's lowest state was then solved again with a free spin and a search for lower electronic states. A charge counts only if it stays at the defect, and its periodic images are removed by this study's own solution of Komsa and Pasquarello's model for layered dielectrics. The single points are only of the charges that HSE06 holds. So small a cell can't show a shallow level. A layer's band edges are calculated apart, in the same functional on a k-mesh, and lined up by the potential at its inner atoms. They are the bulk material's, and lack a thin layer's confinement, though a monolayer's are those of the lone sheet. A crystal's have r²SCAN's shift from spin–orbit coupling, which nothing else has, and a glass's lie in the tails of its bands. No energy has vibrations or temperature.", "known_errors": "Against 10 measured activation energies of H₂'s reaction with dangling bonds and of the H's loss, with zero-point terms, HSE06 was 0.35 eV off on average (16% of their size). That missed our marks, but beat predicting no change between like cases. The others' mean misses were: HISS 0.36 eV (17%), r²SCAN 0.39 eV (18%). At the Si and Ge of a channel, its barriers counted from H₂ in the gas were on average 0.33 eV too low (21%), and its energies to free an H atom 0.48 eV too high (18%). Some of the measured barriers count from H₂ dissolved in the oxide, which could move that first error by 0.1 eV (6%) either way. Those are all in Si, SiGe, SiC or SiO₂, and no other material's, passivant's or step's energy was checked. r²SCAN's anharmonic X–H stretches were on average 2.6% from 12 measured ones, some of them on free surfaces. That failed our check, as it did no better between like cases than predicting no change. Against 10 measured levels of dangling bonds at Si and SiC under SiO₂, HSE06 was 0.58 eV off on average (28% of the gap). That failed our check, as it did no better between like cases than predicting no change. On Si its +1/0 levels were on average 0.31 eV too low (28%), and its 0/−1 levels 0.13 eV too high (12%). On SiC those of a C adatom over a second-layer C, which may not be the measured centre, were 2.01 eV too high (62%). Against 46 measured levels of main-group defects in bulk crystals, placed in the middle of such stacks' channels, HSE06 gave a value for 43, and was 0.13 eV off on average (7% of the gap). That missed our marks, but beat predicting no change between like cases. Against 24 measured levels of transition metals placed likewise, HSE06 was 0.18 eV off on average (13% of the gap). That passed our check. Against 9 measured levels in insulators, which are less surely assigned, HSE06 gave a value for 7, and was 0.54 eV off on average (8% of the insulator's calculated gap), mostly too low. That missed our marks, but beat predicting no change between like cases. Against 36 measured valence offsets at insulators, HSE06 was 0.73 eV off on average (36% of their size), mostly too low. That missed our marks, but beat predicting no change between like cases. HSE06's isotropic hyperfine couplings were a median of 22% from 9 measured ones. That missed our marks, but beat predicting no change between like cases. A 4×4 k-mesh moved r²SCAN's formation energies of seven defects by up to 0.03 eV (about 1%) in a stack on Si that is 12 Å wide, and a Si vacancy's by 0.18 eV (about 5%) in one of 11 Å. The search for forms had one round unless the method says two, and it can miss a lower one, above all in a glass. After one round, a harder search put some charge over 0.1 eV lower in r²SCAN in 18 of 70 random defects, by 0.55 eV on average (19% of those formation energies) and up to 1.3. After two, a third round did so in 8 of 50 others, by 0.47 eV on average (23% of those formation energies) and up to 1.0. A state with fewer than two unpaired electrons had our DFT code's light search for lower electronic states, and its standard one lowered none of 180 such states. In 139 defects, VASP's r²SCAN levels on the same structures differed by 0.02 eV on average (0.8% of the first layer's HSE06 gap). In 73 cases drawn at random, a wider search from another seed found a passivated form over 0.1 eV lower in r²SCAN for 21, by up to 3.44 eV (74% of its binding energy). In 69 cases, VASP's r²SCAN binding energy on the same structures differed by 0.03 eV on average (0.5%).", "notes": ["In HSE06's charge +2 the passivant has left the defect's own atoms, and bonds to Sn46 and O200.", "In HSE06's charge +2 the named bond is still whole, and another has broken.", "The lone interstitial: In HSE06's charge +1 it brings the new bond O59–H222.", "Bare: No other charge was run, as no form had an orbital at the defect that could take one in that range. This cell can't show a shallow level.", "With the passivant: At a level outside the gap of SnO, one of the two charges would in time give its carrier to those bands. It stays at the defect here, since this thin cell's gap is wider or its own atoms hold it."], "conventions": "Edges, levels and orbitals count from each functional's own valence edge of SnO, where that layer comes nearest to the bare defect, though a lone interstitial inside that layer counts from the edge at its own place. A built-in field makes that edge vary with depth, which moves any energy that changes the charge. A binding energy is what it takes to remove the passivant, and a reaction energy is negative where passivation gives energy off. An energy at an edge or at mid-gap has the Fermi level there in SnO, and each defect in its lowest held charge. Atoms keep their numbers in the clean stack, added ones follow those, and z runs across the layers. Each near atom is at its periodic image nearest the defect, so a bond may cross the cell's edge. An IAO charge is an atom's charge in our DFT code's intrinsic atomic orbitals.", "band_edges_eV": {"HSE06": {"SnO": {"valence": 0.0, "conduction": 0.24}, "amorphous Al₂O₃": {"valence": -3.01, "conduction": 2.43}}, "HISS": {"SnO": {"valence": 0.0, "conduction": 0.4}, "amorphous Al₂O₃": {"valence": -3.61, "conduction": 2.9}}, "TASK": {"SnO": {"valence": 0.0, "conduction": 0.43}, "amorphous Al₂O₃": {"valence": -2.6, "conduction": 3.52}}, "r²SCAN": {"SnO": {"valence": 0.0, "conduction": -0.01}, "amorphous Al₂O₃": {"valence": -2.35, "conduction": 1.95}}, "G₀W₀ from HSE06, in the bulk crystal, on HSE06's scale, with no like correction to the defect's levels": {"known_error": "G₀W₀'s edges aren't shown to be better than the hybrids'. It has no vertex terms or vibrations, its gap of Si is 1.41 eV, or 26% over the 1.12 measured at room temperature, and a start from r²SCAN made seven crystals' gaps 6 to 15% narrower.", "SnO": {"valence": -0.73, "conduction": 0.07}}}, "binding_energy_eV": {"against 2 free H atoms": {"with both in charge 0": {"HSE06": 3.47, "HISS": 3.21, "r²SCAN": 3.44}, "at the valence edge": {"HSE06": 5.16, "HISS": 5.26, "r²SCAN": 4.73}, "at mid-gap": {"HSE06": 4.91, "HISS": 4.86, "r²SCAN": 4.73}, "at the conduction edge": {"HSE06": 4.67, "HISS": 4.46, "r²SCAN": 4.73}}, "against 2 separate atoms of interstitial H, as found at one place 5.3 Å into the SnO": {"at the valence edge, where HSE06 gives that the charge +1": {"HSE06": 2.06, "r²SCAN": 2.15}, "at mid-gap, where HSE06 gives that the charge +1": {"HSE06": 2.06, "r²SCAN": 2.15}, "at the conduction edge, where HSE06 gives that the charge +1": {"HSE06": 2.06, "r²SCAN": 2.15}}}, "reaction_energy_at_mid-gap_eV": {"exchanging atoms with H₂ molecules": {"HSE06": -0.38, "HISS": -0.33, "r²SCAN": -0.06}}, "effect on the gap of SnO": {"bare, it is neutral across the gap; with the passivant, it has the charge +2 across the gap, as a fixed charge or an ionised donor": ["HSE06", "HISS", "TASK"]}, "lowest_held_charges_as_the_Fermi_level_rises_through_that_gap": {"bare": {"HSE06": ["0"], "HISS": ["0"], "TASK": ["0"], "r²SCAN": ["0"]}, "passivated": {"HSE06": ["+2"], "HISS": ["+2"], "TASK": ["+2"], "r²SCAN": ["+2"]}}, "charge_transition_levels_eV": {"bare": "No deep level was found.", "passivated": {"+2/0": {"HSE06": 0.84, "HISS": 1.02, "TASK": 0.89, "r²SCAN": 0.64}}}, "agreement_of_the_functionals": {"spread_of_the_binding_energy_at_mid-gap": "0.18 eV, or 4% of HSE06's binding energy", "all_give_the_reaction_with_the_elements_one_sign": true}, "bare_at_mid-gap_in_HSE06": [{"charge": "0", "net_spin_moment_mu_B": 0, "atoms": [{"atom": "Sn42", "bonds_angstrom": {"O94": 2.07, "O82": 2.076, "O71": 2.112, "O81": 2.153, "Al124": 2.662}, "iao_charge": 1.15, "iao_charge_in_the_clean_stack": 1.15}, {"atom": "Al124", "bonds_angstrom": {"O166": 1.848, "O199": 1.86, "O215": 1.898, "O217": 1.977, "Sn42": 2.662}, "iao_charge": 1.04, "iao_charge_in_the_clean_stack": 1.04}], "distances_across_the_defect_angstrom": {"Sn42–Al124": 2.66}, "largest_move_of_a_host_atom_angstrom": {"within 5 Å": 0.01, "beyond": 0.01}, "included_correction_for_periodic_images_eV": 0.0}], "passivated_in_HSE06": [{"charge": "+2", "net_spin_moment_mu_B": 0, "atoms": [{"atom": "H222", "bonds_angstrom": {"O200": 0.962}, "iao_charge": 0.43}, {"atom": "H223", "bonds_angstrom": {"Sn46": 1.692}, "iao_charge": -0.1}, {"atom": "Sn42", "bonds_angstrom": {"O94": 2.09, "O82": 2.093, "O71": 2.138, "O81": 2.176, "Al124": 2.685}, "iao_charge": 1.13, "iao_charge_in_the_clean_stack": 1.15}, {"atom": "Al124", "bonds_angstrom": {"O215": 1.74, "O199": 1.909, "O166": 1.946, "O217": 2.025, "Sn42": 2.685}, "iao_charge": 1.07, "iao_charge_in_the_clean_stack": 1.04}, {"atom": "Al110", "bonds_angstrom": {"O186": 1.773, "O198": 1.787, "O192": 1.79, "O152": 1.856}, "bond_angles_degrees": [86.2, 106.7, 113.1, 115.0, 115.4, 117.3], "iao_charge": 1.38, "iao_charge_in_the_clean_stack": 1.35}, {"atom": "O213", "bonds_angstrom": {"Al108": 1.715, "Al104": 1.774, "Al139": 2.02}, "bond_angles_degrees": [90.4, 130.4, 137.4], "iao_charge": -0.91, "iao_charge_in_the_clean_stack": -0.92}, {"atom": "Al119", "bonds_angstrom": {"O181": 1.751, "O177": 1.762, "O200": 1.781, "O188": 1.781}, "bond_angles_degrees": [85.7, 105.2, 112.0, 112.2, 113.5, 124.0], "iao_charge": 1.4, "iao_charge_in_the_clean_stack": 1.34}, {"atom": "O160", "bonds_angstrom": {"Al121": 1.8, "Al112": 1.805, "Al136": 1.899}, "bond_angles_degrees": [100.4, 111.9, 127.3], "iao_charge": -0.89, "iao_charge_in_the_clean_stack": -0.91}], "distances_across_the_defect_angstrom": {"Sn42–Al124": 2.69}, "new_bonds_angstrom": {"Sn46–H223": 1.69, "Al136–O160": 1.9, "Al139–O213": 2.02, "O200–H222": 0.96}, "broken_bonds_angstrom": {"Al110–O213": 3.21, "Al119–O160": 2.8, "Al136–O215": 2.82}, "largest_move_of_a_host_atom_angstrom": {"within 5 Å": 0.93, "beyond": 0.36}, "included_correction_for_periodic_images_eV": 0.18, "near_atoms_angstrom": {"Sn42": [0.05, -0.03, -1.12], "Al124": [0.6, -0.53, 1.46], "O215": [0.71, 1.08, 2.11], "O71": [-1.4, 1.33, -1.92], "O166": [-1.03, -1.11, 2.35], "O94": [-1.22, -1.32, -2.16], "O217": [0.66, -2.52, 1.08], "O82": [1.25, 1.33, -2.16], "O81": [1.47, -1.34, -2.1], "O199": [2.45, -0.91, 1.72], "Al143": [-0.44, -2.76, 2.43], "Al114": [-0.19, 2.06, 3.16], "Sn48": [2.54, 2.71, -0.84], "Sn43": [-2.6, -2.67, -0.94], "Al134": [2.16, -2.62, 2.12], "Sn45": [-2.79, 2.75, -0.88], "Sn47": [2.77, -2.74, -1.0], "Al138": [-1.72, -0.4, 3.8], "Sn35": [-0.13, 2.74, -3.23], "Al136": [3.34, 0.25, 2.71], "O219": [0.95, -2.5, 3.54], "H223": [-5.24, -0.12, 0.42], "O186": [0.59, 2.21, 4.77], "O188": [-3.41, -0.71, 4.19], "Sn46": [-5.34, 0.0, -1.27], "Al104": [-0.33, 5.14, 3.23], "O160": [4.77, -0.32, 3.82], "Al121": [-4.56, 0.65, 4.38], "O200": [-4.13, -3.46, 3.4], "Al112": [3.85, -1.05, 5.19], "Al139": [-2.6, -4.45, 4.13], "Al110": [-0.55, 2.56, 6.07], "O152": [-2.3, 2.88, 5.54], "Al119": [-4.13, -2.25, 4.7], "H222": [-4.88, -3.77, 2.88], "O181": [-2.81, -3.17, 5.38], "O198": [-1.2, 1.13, 6.92], "O213": [-0.89, -5.21, 4.87], "O177": [5.26, -2.02, 5.83], "O192": [-0.06, 3.96, 7.08], "Al108": [-0.2, -5.09, 6.44]}}, {"charge": "0", "net_spin_moment_mu_B": 0, "atoms": [{"atom": "H222", "bonds_angstrom": {"Al124": 1.599}, "iao_charge": -0.28}, {"atom": "H223", "bonds_angstrom": {"Sn42": 1.706}, "iao_charge": -0.14}, {"atom": "Sn42", "bonds_angstrom": {"H223": 1.706, "O94": 2.034, "O81": 2.062, "O82": 2.084, "O71": 2.111}, "iao_charge": 1.41, "iao_charge_in_the_clean_stack": 1.15}, {"atom": "Al124", "bonds_angstrom": {"H222": 1.599, "O166": 1.854, "O199": 1.863, "O215": 1.924, "O217": 1.966}, "iao_charge": 1.16, "iao_charge_in_the_clean_stack": 1.04}], "distances_across_the_defect_angstrom": {"Sn42–Al124": 3.51}, "new_bonds_angstrom": {"Sn42–H223": 1.71, "Al124–H222": 1.6}, "broken_bonds_angstrom": {"Sn42–Al124": 3.51}, "largest_move_of_a_host_atom_angstrom": {"within 5 Å": 1.08, "beyond": 0.89}, "included_correction_for_periodic_images_eV": -0.01}], "hydrogen's_vibrations_in_r²SCAN": {"charge": "+2", "stretches_with_only_that_bond's_atoms_moving_per_cm": [{"bond": "O200–H222", "length_angstrom": 0.967, "with_H": {"harmonic": 3725, "anharmonic_fundamental": 3541}, "with_D": {"harmonic": 2712, "anharmonic_fundamental": 2614}}, {"bond": "Sn46–H223", "length_angstrom": 1.7, "with_H": {"harmonic": 1950, "anharmonic_fundamental": 1889}, "with_D": {"harmonic": 1385, "anharmonic_fundamental": 1354}}], "harmonic_modes_of_its_H_with_all_other_atoms_held_per_cm": [479, 516, 520, 845, 1943, 3616], "their_zero_point_energy_eV": {"H": 0.491, "D": 0.347}}, "higher_forms_with_the_passivant": {"charge +2": {"HSE06": [{"eV_higher": 0.06, "net_spin_moment_mu_B": 0, "new_bonds_angstrom": {"Al136–O160": 1.83, "Al139–O213": 2.01, "O199–H223": 0.97, "O200–H222": 0.96}, "broken_bonds_angstrom": {"Al110–O213": 3.21, "Al119–O160": 2.79, "Al124–O199": 3.24, "Al136–O215": 3.11}}], "r²SCAN": [{"eV_higher": 0.11, "net_spin_moment_mu_B": 0, "new_bonds_angstrom": {"Al136–O160": 1.84, "Al139–O213": 2.03, "O199–H223": 0.98, "O200–H222": 0.97}, "broken_bonds_angstrom": {"Al110–O213": 3.2, "Al119–O160": 2.8, "Al124–O199": 3.19, "Al136–O215": 3.03}}, {"eV_higher": 1.03, "net_spin_moment_mu_B": 0, "new_bonds_angstrom": {"Sn47–Al134": 2.66, "O217–H222": 0.99, "O219–H223": 1.02}, "broken_bonds_angstrom": {"Al99–O209": 2.92, "Al124–O217": 2.87, "Al134–O219": 2.86}}, {"eV_higher": 1.36, "net_spin_moment_mu_B": 0, "new_bonds_angstrom": {"Al136–O160": 1.85, "O215–H222": 0.99, "O217–H223": 0.98}, "broken_bonds_angstrom": {"Al119–O160": 2.66, "Al124–O217": 2.74, "Al136–O215": 3.06}}, {"eV_higher": 1.62, "net_spin_moment_mu_B": 0, "new_bonds_angstrom": {"Al134–O196": 1.85, "Al136–O160": 1.82, "O199–H222": 0.99, "O215–H223": 0.99}, "broken_bonds_angstrom": {"Al99–O209": 2.94, "Al119–O160": 2.7, "Al134–O199": 2.68, "Al136–O215": 3.06}}]}, "charge 0": {"HSE06": [{"eV_higher": 0.14, "net_spin_moment_mu_B": 0, "new_bonds_angstrom": {"Al124–H222": 1.57, "O215–H223": 0.97}, "broken_bonds_angstrom": {"Sn42–Al124": 3.36, "Al124–O215": 3.3}}], "r²SCAN": [{"eV_higher": 0.18, "net_spin_moment_mu_B": 0, "new_bonds_angstrom": {"Al124–H222": 1.58, "O215–H223": 0.98}, "broken_bonds_angstrom": {"Al124–O215": 3.38}}, {"eV_higher": 0.54, "net_spin_moment_mu_B": 0, "new_bonds_angstrom": {"O71–H222": 0.97, "Al124–H223": 1.62}, "broken_bonds_angstrom": {"Sn36–O71": 3.41, "Sn39–O67": 2.55, "Sn43–O94": 3.05}}]}}, "charges_tried_and_not_held_with_the_passivant": {"HSE06": {"+1": "an electron lay in the stack's own empty states, wholly or in part"}, "r²SCAN": {"+1": "an electron lay in the stack's own empty states, wholly or in part", "−1": "an electron lay in the stack's own empty states, wholly or in part"}}, "run_times": ["r²SCAN relaxation in our DFT code, 28 runs (221 to 222 atoms): 51 to 536 s each on 16 vCPUs (AMD EPYC, Intel Xeon).", "search of the defect's forms with the learned potential PET-MAD, 6 runs (221 to 223 atoms): 156 to 360 s each on 16 vCPUs (AMD EPYC, Intel Xeon).", "r²SCAN single point with a search for lower states in our DFT code, 5 runs (221 to 222 atoms): 106 to 169 s each on 16 vCPUs (AMD EPYC).", "r²SCAN rough single points on the proposed forms in our DFT code, 12 runs (221 to 223 atoms): 48 to 263 s each on 16 vCPUs (AMD EPYC, AMD EPYC 9755, Intel Xeon, Intel Xeon 6975P-C).", "relaxations with a learned potential, and not DFT, 11 runs (221 to 223 atoms): 5 to 14 s each on one shared H100.", "HSE06 relaxation in our DFT code, 7 runs (221 to 222 atoms): 282 to 524 s each on 16 vCPUs (AMD EPYC).", "HSE06 single point with a search for lower states in our DFT code, 4 runs (221 to 222 atoms): 35 to 39 s each on one H200.", "HSE06 single point with a search for lower states in our DFT code (221 atoms): 705 s on 32 vCPUs (AMD EPYC).", "r²SCAN relaxation in our DFT code, 22 runs (221 to 223 atoms): 13 to 27 s each on one H100.", "r²SCAN single point with a search for lower states in our DFT code, 3 runs (223 atoms): 12 s each on one H100.", "HSE06 relaxation in our DFT code, 5 runs (223 atoms): 17 to 30 s each on one H100.", "HSE06 single point with a search for lower states in our DFT code, 3 runs (223 atoms): 35 to 36 s each on one H100.", "HISS single point with a search for lower states in our DFT code, 3 runs (221 to 223 atoms): 50 to 55 s each on one H100.", "HISS single point with a search for lower states in our DFT code (221 atoms): 60 s on one H200.", "TASK single point with a search for lower states in our DFT code, 2 runs (221 atoms): 124 to 172 s each on 16 vCPUs (AMD EPYC).", "TASK single point with a search for lower states in our DFT code, 2 runs (223 atoms): 11 s each on one H100.", "r²SCAN displacements of hydrogen in our DFT code (223 atoms): 2,068 s on 16 vCPUs (AMD EPYC 9755)."]}